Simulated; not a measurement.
{"formula": "RuOCl2", "space_group": "Immm", "property": "Mössbauer parameters", "of": {"nucleus": "99Ru"}, "method": {"name": "r²SCAN+rVV10", "program": "dft", "known_error": "In our tests its isomer shifts missed 11 measured ones by 0.06 mm/s on average, of a range of 1.9."}, "notes": ["The parameters are for atoms at rest. Velocities are for the γ ray of 89.4 keV. The coupling is eQVzz, for the excited level's tabulated quadrupole moment Q of +231 mb (Stone, IAEA, INDC(NDS)-0833, 2021).", "The hyperfine field rests on the calculated magnetic order, leaves out its orbital and dipolar parts, which can be as large, and isn't given as a value. In our tests on two oxides, with parallel spins, it was 0.9 and 2.9 times the measured one.", "The isomer shift is against Ru metal, from the density at the nucleus by a straight line that is fitted to the measured shifts of 11 sites. Four of those are complex ions, which we calculated in salts of our own choice. We haven't compared this nucleus's calculated couplings with measured ones.", "The gradients are those of the magnetic state, whose order, uneven filling of the orbitals or slight distortion can give a site a gradient or an asymmetry that the structure's symmetry forbids.", "The gradient at Ru depends on how its open d shell is filled, which spin–orbit coupling, left out here, can change. In our tests on four salts of Fe with nearly degenerate d orbitals, the splittings were mostly 1.6 to 3 times too large.", "The remaining notes are on the crystal's structure and ground state.", "Without a U, the gap in r²SCAN+rVV10 of a compound with moments on an open d shell can be several times too narrow.", "r²SCAN+rVV10 can choose the wrong magnetic order, or give one to a crystal that really has none."], "caution": "The crystal's structure or ground state is in some doubt; see the notes after the results.", "values": {"sites": {"Ru": {"isomer_shift_mm_per_s": -0.3, "quadrupole_coupling_mm_per_s": -0.7, "Vzz_1e21_V_per_m2": -9.0, "asymmetry": 0.18, "Vzz_axis": "along b (towards a neighbouring O)", "contact_hyperfine_field_T": null}}}, "structure": {"cell": {"a": 3.533, "b": 3.662, "c": 11.233}, "sites": [["Ru", "2a", 0, 0, 0], ["O", "2d", 0.5, 0, 0.5], ["Cl", "4j", 0.5, 0, 0.1432]], "relaxed_in": "r²SCAN+rVV10", "starting_structure": "a calculated one from the Materials Project"}, "ground_state": {"method": "r²SCAN+rVV10", "program": "dft", "energy_above_hull_meV_per_atom": 0, "magnetic_order": "antiferromagnetic"}, "notes_on_the_results": {"notes": ["At Ru the calculation gives a contact hyperfine field of size 18.0 T.", "By Löwdin's projections, Ru's d orbitals hold 6.50 electrons, and dxy + dx²−y² − (dxz + dyz)/2 − dz² is +0.59, with z along the axis of Vzz. These counts move charge from anions to cations, so they compare only between sites with like neighbours, and to about 0.03 electron. A positive imbalance makes Vzz more positive, but uneven p orbitals, which aren't counted, often outweigh it.", "The remaining notes are on the crystal's structure and ground state.", "The ground state leaves out spin–orbit coupling, which is strong on Ru, and can change or remove the moments, and with them the order and any gap."]}, "run_times": {"this_property": ["r²SCAN+rVV10 single point with electric field gradients (8 atoms, 288 k-points, spin-polarised): 13 s on 16 vCPUs (AMD EPYC).", "r²SCAN+rVV10 single point (8 atoms, 288 k-points, spin-polarised): 14 s on 16 vCPUs (AMD EPYC).", "Together these used 7.2 vCPU-minutes."]}}